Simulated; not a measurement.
{"material": "amorphous SiO₂/largely crystalline HfO₂ with an oxide layer of 50% B and 50% Pa, at 3.6×10¹⁴ cations/cm²", "family": "thinner and thicker dipole layers between amorphous silica and largely crystalline hafnia", "design": {"dopant": "Pa", "codopant": "B", "share": 50, "cations": 4}, "added_cations_1e14_per_cm2": {"B": 1.81, "Pa": 1.81}, "method": "Learned potentials made this structure. NEP89 quenched the two films, and PET-MAD relaxed them, and then, with every mass set to 25 u, melted the middle of the stack at 5000 K, held it at 3200 K for 4.5 ps, cooled it to 1400 K in 9 ps and then to 100 K, and relaxed it. r²SCAN at 500 eV (PAW, Γ point, dipole correction) then relaxed it for up to 12 steps, towards 0.12 eV/Å. Atoms tagged 0 stayed where the potentials put them, and those tagged 2 moved as one body. The undoped stacks' and crystalline oxides' values were calculated beforehand in the DFT code, with the same PAW files. A threshold shift is the vacuum step of a blank, which is the same stack with a layer of HfO₂, less this stack's. The blank's layer has as many cations as this one. What HSE06 adds to the blank is taken from a blank with eight. No cell was tested for whether bonds still join the silica to the hafnia.", "check_against_measurements": "At this dose the method failed its check. With La, Al and Y, mean shifts from the blank were 0.165 V off, where predicting no shift gives 0.166, though the three came out in the measured order. From the stack with no layer, which wasn't the check's zero, they were 0.05 V off. The measured values were interpolated or scaled from other doses, and the other elements and quantities are unchecked at this one. No measured shift was compared for B. No measured shift was compared for Pa.", "limits": "There is no silicon channel, gate metal or fixed charge, and the layer was put at the interface by hand. The potentials have no explicit long-range electrostatics. PET-MAD's energies favour large dipoles more than r²SCAN's do, so it probably exaggerates differences between layers. The slab's free faces can set its gap. The melt's height is fixed by an assumed volume for each oxide, which the added thickness mostly repeats.", "note": "This is one small glass. Its step scatters from glass to glass by 0.6 to 1.2 V, depending on the layer, so only the mean of many is a prediction. A state's shares are as the DFT code divides it among the atoms, and another division would give other shares.", "zero_of_the_shifts": "The blank only adds HfO₂ to HfO₂, which should shift nothing, yet its vacuum step lies 0.21 ± 0.05 V from that of the stack with no layer, for an unknown cause. So the zero of these shifts is unsure by about that much, and those from the blank were mostly more negative than the measured ones.", "threshold_shift_of_all_cells_V": {"mean": -0.231, "standard_error": 0.065, "cells": 126, "mean_from_the_stack_with_no_layer": -0.014}, "r2SCAN": {"vacuum_step_hafnia_less_silica_eV": -0.719, "slab_gap_eV": 2.129, "highest_filled_state_shares": {"O": 0.95, "Si": 0.0, "Hf": 0.05, "B": 0.0, "Pa": 0.0}, "lowest_empty_state_shares": {"O": 0.08, "Si": 0.0, "Hf": 0.0, "B": 0.0, "Pa": 0.91}, "threshold_shift_V": -0.529, "largest_force_left_eV_per_angstrom": 0.109, "dopants": {"B": {"effective_coordination_number": 2.99, "oxygen_bond_angstrom": 1.384, "share_of_its_oxygens_on_Si": 0.33, "share_of_its_oxygens_on_Hf": 0.67}, "Pa": {"effective_coordination_number": 4.41, "oxygen_bond_angstrom": 2.124, "share_of_its_oxygens_on_Si": 0.6, "share_of_its_oxygens_on_Hf": 0.4}}, "Si_O_Si_bridges": 40, "oxygens_on_one_Si": 17, "O_O_bonds": 0}, "structure_from_the_learned_potentials": {"cell_angstrom": [10.5, 10.5, 28.0], "elements": "O O O O O O O O O O Si O O Si O Si O Si Si Si O O Si O Si Si O O O O O O O O O Si Si Si Si O O O O Si Si Si Si O O O O O O Si O Si Si Si O Si Si O O O Si O O O O O O O Hf O O Hf O O O Hf Hf O Hf O Hf Hf Hf Hf O Hf O O Hf O O O Hf Hf Hf O O O O O O O O O O O O Hf Hf O Hf Hf O O O Hf O O Hf O O O O O Hf O O O O O O Hf O O Hf O O O O Hf O O B O O O B O Pa O Pa O", "tags": "000000101001100110010111001110000001011111110011010100101011101010111111111211222211112211212122112222211112221211221211111121212122122122112222111111111111", "positions_angstrom": [[5.554, 1.892, 6.305], [6.562, 4.452, 5.796], [10.26, 9.547, 7.742], [0.335, 1.472, 8.861], [4.855, 10.169, 7.669], [3.696, 0.195, 5.328], [8.181, 2.823, 12.489], [0.95, 10.071, 5.415], [0.275, 5.786, 15.33], [6.982, 8.707, 7.77], [5.445, 3.518, 6.599], [2.398, 5.856, 16.47], [3.911, 0.457, 11.776], [2.313, 3.588, 6.232], [0.058, 5.784, 8.008], [3.603, 7.244, 9.863], [4.404, 5.118, 13.054], [0.138, 5.9, 6.393], [1.889, 1.726, 8.464], [6.633, 0.472, 15.452], [4.656, 7.613, 8.574], [2.055, 6.952, 9.368], [10.37, 7.219, 14.486], [7.813, 3.626, 9.798], [2.177, 0.62, 5.788], [10.296, 10.442, 9.07], [10.003, 4.397, 13.027], [1.492, 1.469, 11.753], [10.027, 7.627, 17.311], [8.821, 9.131, 5.711], [3.919, 3.954, 6.141], [5.776, 3.847, 8.189], [0.394, 7.495, 6.043], [2.238, 0.575, 7.397], [6.264, 9.827, 5.529], [3.457, 9.439, 12.228], [7.304, 8.705, 6.156], [3.008, 1.686, 11.238], [0.493, 6.449, 9.424], [6.2, 6.674, 12.494], [8.827, 10.217, 9.771], [6.591, 5.917, 10.098], [1.854, 9.487, 12.56], [3.057, 4.232, 12.836], [7.601, 5.665, 6.239], [6.919, 4.729, 8.993], [7.166, 2.983, 11.167], [4.201, 9.025, 13.572], [7.612, 5.646, 7.861], [4.164, 5.923, 10.611], [9.173, 5.46, 5.792], [6.842, 1.426, 11.038], [2.057, 3.175, 7.78], [10.387, 9.056, 6.199], [0.828, 9.908, 10.223], [5.102, 0.3, 6.185], [5.517, 5.579, 11.498], [5.566, 8.991, 8.535], [0.202, 5.416, 10.643], [0.858, 10.473, 11.766], [8.699, 3.784, 13.751], [7.103, 7.134, 5.702], [5.98, 3.993, 11.55], [1.957, 2.213, 5.366], [0.359, 5.503, 12.253], [1.336, 4.87, 5.882], [3.62, 8.458, 10.931], [6.082, 9.249, 10.023], [3.413, 3.167, 11.684], [9.829, 7.563, 9.729], [2.984, 1.642, 9.624], [0.851, 3.007, 16.827], [8.036, 0.475, 12.358], [1.242, 1.925, 18.943], [8.253, 6.786, 19.011], [1.383, 7.213, 21.139], [4.883, 6.942, 18.973], [6.917, 1.442, 16.796], [8.383, 5.847, 22.615], [10.133, 4.548, 22.244], [4.886, 1.964, 21.142], [4.886, 5.844, 22.611], [10.153, 6.108, 18.552], [8.382, 1.635, 19.018], [2.568, 3.723, 16.018], [4.344, 9.334, 15.541], [6.631, 9.796, 22.241], [6.636, 4.551, 22.242], [9.784, 0.921, 16.92], [6.588, 0.275, 18.607], [6.632, 8.324, 20.849], [1.994, 4.185, 18.488], [1.382, 1.962, 21.143], [1.489, 6.873, 19.06], [1.382, 8.653, 22.664], [8.381, 0.595, 22.619], [5.327, 2.957, 17.292], [10.048, 0.055, 18.589], [10.131, 9.798, 22.242], [3.134, 3.074, 20.858], [10.134, 3.074, 20.856], [8.38, 8.654, 22.661], [4.887, 3.404, 22.668], [7.096, 3.938, 17.569], [3.387, 2.185, 17.033], [4.63, 7.263, 15.55], [1.93, 5.331, 12.498], [4.88, 0.595, 22.614], [10.133, 8.324, 20.852], [3.133, 8.325, 20.852], [1.389, 7.7, 15.068], [8.383, 7.212, 21.137], [3.167, 5.855, 18.579], [1.376, 9.852, 18.682], [4.882, 7.212, 21.137], [3.134, 4.548, 22.244], [2.772, 10.0, 16.397], [1.384, 5.843, 22.612], [4.755, 4.499, 18.47], [6.513, 5.676, 18.511], [10.362, 6.942, 12.871], [4.671, 4.235, 15.796], [8.21, 8.111, 16.777], [7.585, 0.74, 14.226], [8.384, 3.405, 22.669], [8.204, 9.512, 18.342], [10.13, 5.795, 20.656], [5.075, 0.703, 15.187], [8.383, 1.961, 21.144], [5.155, 1.796, 18.987], [1.383, 3.402, 22.672], [3.126, 0.546, 20.658], [9.629, 4.34, 18.046], [3.133, 5.797, 20.658], [10.129, 0.546, 20.659], [3.002, 0.344, 18.15], [4.883, 8.652, 22.665], [6.63, 0.546, 20.658], [8.935, 2.738, 17.092], [4.865, 9.911, 18.014], [1.38, 0.594, 22.616], [6.635, 5.796, 20.654], [6.636, 3.075, 20.855], [3.132, 9.799, 22.242], [7.738, 9.018, 12.138], [2.509, 3.441, 14.129], [1.44, 6.474, 15.696], [9.942, 0.164, 12.452], [8.971, 3.045, 15.127], [6.938, 6.567, 16.703], [1.302, 3.047, 18.144], [7.497, 4.835, 14.088], [5.814, 5.958, 14.635], [6.696, 9.414, 15.972], [7.93, 8.23, 10.32], [9.003, 7.926, 14.911]]}, "structure_after_r2SCAN": {"cell_angstrom": [10.5, 10.5, 28.0], "elements": "O O O O O O O O O O Si O O Si O Si O Si Si Si O O Si O Si Si O O O O O O O O O Si Si Si Si O O O O Si Si Si Si O O O O O O Si O Si Si Si O Si Si O O O Si O O O O O O O Hf O O Hf O O O Hf Hf O Hf O Hf Hf Hf Hf O Hf O O Hf O O O Hf Hf Hf O O O O O O O O O O O O Hf Hf O Hf Hf O O O Hf O O Hf O O O O O Hf O O O O O O Hf O O Hf O O O O Hf O O B O O O B O Pa O Pa O", "tags": "000000101001100110010111001110000001011111110011010100101011101010111111111211222211112211212122112222211112221211221211111121212122122122112222111111111111", "positions_angstrom": [[5.554, 1.892, 6.305], [6.562, 4.452, 5.796], [10.26, 9.547, 7.742], [0.335, 1.472, 8.861], [4.855, 10.169, 7.669], [3.696, 0.195, 5.328], [8.353, 2.804, 12.366], [0.95, 10.071, 5.415], [0.643, 5.726, 15.215], [6.982, 8.707, 7.77], [5.445, 3.518, 6.599], [2.798, 5.761, 16.311], [4.053, 0.407, 11.673], [2.313, 3.588, 6.232], [0.058, 5.784, 8.008], [3.633, 7.211, 9.855], [4.598, 5.114, 12.979], [0.138, 5.9, 6.393], [1.889, 1.726, 8.464], [7.022, 0.395, 15.34], [4.656, 7.613, 8.574], [2.09, 6.935, 9.35], [10.75, 7.178, 14.402], [7.912, 3.672, 9.732], [2.177, 0.62, 5.788], [10.296, 10.442, 9.07], [10.243, 4.307, 12.961], [1.663, 1.484, 11.702], [10.454, 7.548, 17.178], [8.821, 9.131, 5.711], [3.919, 3.954, 6.141], [5.776, 3.847, 8.189], [0.394, 7.495, 6.043], [2.238, 0.575, 7.397], [6.264, 9.827, 5.529], [3.567, 9.425, 12.195], [7.304, 8.705, 6.156], [3.171, 1.655, 11.153], [0.533, 6.428, 9.414], [6.378, 6.662, 12.433], [8.853, 10.174, 9.823], [6.632, 5.949, 10.065], [1.971, 9.514, 12.536], [3.298, 4.155, 12.729], [7.601, 5.665, 6.239], [6.919, 4.729, 8.993], [7.292, 2.992, 11.093], [4.38, 9.039, 13.507], [7.612, 5.646, 7.861], [4.237, 5.898, 10.584], [9.173, 5.46, 5.792], [6.924, 1.458, 10.917], [2.057, 3.175, 7.78], [10.387, 9.056, 6.199], [0.893, 9.917, 10.18], [5.102, 0.3, 6.185], [5.593, 5.582, 11.489], [5.566, 8.991, 8.535], [0.314, 5.341, 10.589], [0.996, 10.501, 11.714], [8.928, 3.698, 13.649], [7.103, 7.134, 5.702], [6.13, 4.013, 11.494], [1.957, 2.213, 5.366], [0.578, 5.415, 12.182], [1.336, 4.87, 5.882], [3.667, 8.407, 10.93], [6.136, 9.201, 10.02], [3.674, 3.114, 11.568], [9.857, 7.528, 9.761], [3.054, 1.617, 9.55], [1.237, 2.959, 16.715], [8.187, 0.449, 12.143], [1.659, 1.862, 18.81], [8.679, 6.717, 18.844], [1.83, 7.142, 20.995], [5.326, 6.858, 18.832], [7.355, 1.352, 16.675], [8.83, 5.776, 22.471], [10.58, 4.477, 22.1], [5.332, 1.892, 20.998], [5.332, 5.773, 22.468], [10.596, 6.025, 18.412], [8.828, 1.565, 18.872], [2.95, 3.636, 15.9], [4.683, 9.309, 15.456], [7.078, 9.725, 22.097], [7.083, 4.48, 22.098], [10.224, 0.845, 16.783], [7.021, 0.186, 18.472], [7.078, 8.253, 20.706], [2.378, 4.136, 18.376], [1.829, 1.891, 21.0], [1.929, 6.807, 18.917], [1.829, 8.582, 22.52], [8.828, 0.524, 22.475], [5.74, 2.857, 17.142], [10.491, -0.019, 18.454], [10.578, 9.727, 22.098], [3.581, 3.002, 20.714], [10.58, 3.003, 20.712], [8.827, 8.582, 22.518], [5.333, 3.333, 22.525], [7.497, 3.833, 17.46], [3.782, 2.135, 16.944], [5.006, 7.25, 15.486], [2.145, 5.207, 12.374], [5.326, 0.523, 22.47], [10.58, 8.252, 20.708], [3.58, 8.254, 20.708], [1.788, 7.626, 14.941], [8.829, 7.141, 20.993], [3.602, 5.796, 18.445], [1.817, 9.789, 18.596], [5.329, 7.141, 20.994], [3.581, 4.477, 22.1], [3.144, 9.972, 16.325], [1.831, 5.772, 22.469], [5.154, 4.43, 18.273], [6.948, 5.581, 18.38], [10.679, 6.872, 12.798], [5.073, 4.137, 15.614], [8.616, 8.019, 16.694], [7.841, 0.695, 14.035], [8.831, 3.334, 22.525], [8.642, 9.442, 18.224], [10.577, 5.724, 20.513], [5.45, 0.665, 15.156], [8.83, 1.89, 21.0], [5.591, 1.73, 18.842], [1.829, 3.33, 22.528], [3.572, 0.475, 20.514], [10.014, 4.27, 17.937], [3.58, 5.726, 20.514], [10.576, 0.474, 20.515], [3.427, 0.304, 18.084], [5.329, 8.581, 22.521], [7.077, 0.475, 20.514], [9.346, 2.649, 16.981], [5.283, 9.836, 17.916], [1.827, 0.522, 22.472], [7.082, 5.725, 20.51], [7.083, 3.004, 20.711], [3.578, 9.728, 22.098], [7.872, 8.98, 12.089], [2.82, 3.333, 14.021], [1.828, 6.39, 15.563], [10.081, 0.223, 12.378], [9.212, 2.947, 15.012], [7.324, 6.476, 16.561], [1.702, 2.997, 18.031], [7.783, 4.814, 13.981], [6.112, 5.888, 14.585], [7.118, 9.348, 15.866], [7.926, 8.115, 10.328], [9.4, 7.911, 14.828]]}, "run_times": ["melt and quench of 2 cells with the learned potential PET-MAD, 64 runs (156 atoms): 2,902 to 4,770 s each on 4 vCPUs (AMD EPYC).", "r²SCAN relaxation, 127 runs (156 atoms): 248 to 3,036 s each on 16 vCPUs (AMD EPYC, Intel Xeon).", "HSE06 single point, 4 runs (156 atoms): 382 to 562 s each on 16 vCPUs (AMD EPYC)."]}